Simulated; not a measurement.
{"formula": "C20H15AuN2Sn", "space_group": "C2/c", "property": "effective masses", "method": {"name": "r²SCAN+rVV10 without spin–orbit coupling or phonons, as the bare bands' conductivity masses, averaged over each edge's carriers at 300 K", "program": "The DFT code and BoltzTraP2 26.3.1"}, "notes": ["A carrier's mass is the harmonic mean over directions.", "The distance to the next band is the least at one k-point, among the states within 0.1 eV of the edge.", "Spin–orbit coupling on its heavy atoms can change the masses markedly.", "Coordinates of k are in the reciprocal axes of the conventional cell.", "The remaining notes are on the crystal's structure and ground state.", "The gap in r²SCAN+rVV10 is typically 20 to 30% too narrow, by our tests."], "caution": "Some of these results are doubtful; see the notes after them.", "structure": {"cell": {"a": 14.351, "b": 18.52, "c": 7.324, "beta": 113.14}, "sites": [["N", "8f", 0.1043, 0.1944, 0.5822], ["H", "4e", 0, 0.5148, 0.25], ["H", "8f", -0.0022, 0.0833, 0.9205], ["H", "8f", 0.1027, 0.3149, 0.1002], ["H", "8f", 0.1046, 0.4475, 0.1062], ["H", "8f", 0.1206, 0.0073, 0.8476], ["H", "8f", 0.1379, 0.4069, 0.639], ["H", "8f", 0.1983, 0.4883, 0.934], ["H", "8f", 0.2401, 0.1659, 0.4401], ["Au", "4c", 0.25, 0.25, 0], ["Sn", "4e", 0, 0.19, 0.25], ["C", "4e", 0, 0.3052, 0.25], ["C", "4e", 0, 0.4562, 0.25], ["C", "8f", 0.0575, 0.3434, 0.1667], ["C", "8f", 0.0582, 0.4185, 0.1682], ["C", "8f", 0.0774, 0.0852, 0.0183], ["C", "8f", 0.11, 0.1301, 0.1852], ["C", "8f", 0.1463, 0.0427, 0.9761], ["C", "8f", 0.1575, 0.2138, 0.7393], ["C", "8f", 0.2129, 0.132, 0.3087], ["C", "8f", 0.2178, 0.4097, 0.7352], ["C", "8f", 0.2487, 0.0454, 0.0992]], "relaxed_in": "r²SCAN+rVV10", "starting_structure": "a measured one from the Crystallography Open Database"}, "values": {"electron_mass_mₑ": 5.5, "electron_masses_by_direction_mₑ": {"at 7° from c": 2.4, "at 7° from the normal to the bc plane": 9.6, "along b": 46}, "electron_density_of_states_mass_mₑ": 8.4, "effective_density_of_conduction_states_at_300_K_per_cm3": 6.1e+20, "conduction_bottom_at": "near k = (0.78, 0, −0.33)", "distance_to_the_next_conduction_band_eV": 0.0, "hole_mass_mₑ": 6.4, "hole_masses_by_direction_mₑ": {"along b": 2.9, "at 21° from [10−1]": 13, "at 17° from [101]": 20}, "hole_density_of_states_mass_mₑ": 7.9, "effective_density_of_valence_states_at_300_K_per_cm3": 5.6e+20, "valence_top_at": "near k = (0.15, 1, −0.23)", "distance_to_the_next_valence_band_eV": 0.0}, "ground_state": {"method": "r²SCAN+rVV10", "program": "dft", "energy_above_hull_meV_per_atom": 254, "magnetic_order": "none"}, "notes_on_the_results": {"notes": ["HSE06 puts the valence top at zone-boundary point k = (0, 1, 0), so the holes' masses may differ from these."], "on_the_method": {"known_error": "We have no test on bands as narrow as its electrons' and holes', whose masses depend strongly on the functional, and whose real carriers often hop as small polarons."}}, "run_times": {"this_property": ["r²SCAN+rVV10 single point with band energies, 7 runs (78 atoms, 12 k-points): from 10 s (bands at 2 k-points) to 1.7 min (bands at 320 k-points) on 16 vCPUs, summing to 6.5 min.", "BoltzTraP2, band interpolation and Boltzmann transport (78 atoms, 14 bands, 473 irreducible k-points): 17 s on 4 vCPUs (AMD EPYC).", "Together these used 1.8 vCPU-hours."]}}